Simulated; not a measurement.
{"formula": "Cs2RbKBr4", "space_group": "P2/m", "property": "Bader charges", "method": {"name": "r²SCAN+rVV10, with Bader's analysis of the density", "program": "our DFT code", "known_error": "In our tests on over 100 crystals, our DFT code's and VASP's mean charges of an element differed by 0.01 e in the median, and by about 0.3 e at most, in perchlorates, where our DFT code's match a calculation with all the electrons."}, "notes": ["A Bader charge is not an oxidation state: in a salt it's usually smaller, and in an alloy it also counts how the atoms share the space.", "Our own script averages the atoms' charges, and gives any maximum of the density on a bond between two like atoms of a non-metal or metalloid to those atoms.", "The remaining notes are on the crystal's structure and ground state.", "The gap of a halide in r²SCAN+rVV10 is typically 25 to 35% too narrow, by our tests."], "structure": {"cell": {"a": 8.479, "b": 4.893, "c": 8.59, "beta": 109.18}, "sites": [["Cs", "1a", 0, 0, 0], ["Cs", "1e", 0.5, 0.5, 0], ["Rb", "1f", 0, 0.5, 0.5], ["K", "1g", 0.5, 0, 0.5], ["Br", "2m", 0.2492, 0, 0.7296], ["Br", "2n", 0.2635, 0.5, 0.2738]], "relaxed_in": "r²SCAN+rVV10", "starting_structure": "a calculated one from the Alexandria database"}, "values": {"mean_charges_e": {"Cs": 0.83, "Rb": 0.84, "K": 0.85, "Br": -0.84}, "mean_basin_volumes_Å3": {"Cs": 40.4, "Rb": 29.4, "K": 23.2, "Br": 48.6}}, "ground_state": {"method": "r²SCAN+rVV10", "program": "our DFT code", "energy_above_hull_meV_per_atom": 30, "magnetic_order": "none"}, "notes_on_the_results": {"notes": ["The basins leave out 3% of the cell, where the density is under 0.001 electrons per bohr³."]}, "run_times": {"this_property": ["Our DFT code, r²SCAN+rVV10 single point with Bader charges (8 atoms, 120 k-points): 31 s on 4 vCPUs (Intel Xeon)."]}}